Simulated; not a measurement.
{"formula": "CuN3", "space_group": "I4_1/amd", "property": "the gap and the moments in a hybrid functional", "method": {"name": "a hybrid functional, starting from the crystal as relaxed in r²SCAN", "program": "dft", "settings": {"hybrid": "PBE0"}, "run_in": "PBE0", "as_run": ["The DFT code calculated the crystal as relaxed in r²SCAN, with no atom moved, in PBE0, which has 25% exact exchange at every range, with the rest of exchange and correlation from PBE."], "in_general": "Bands and any moments are made self-consistent in the hybrid from the ground state's magnetic order, with atoms held and without spin–orbit coupling. The less a crystal screens, the more exact exchange it needs. In our tests against 125 nonmagnetic solids' measured gaps, HSE06 was mostly nearer where PBE0 gave under 5 eV, which averaged 0.5 too wide. PBE0 was nearer above. Beyond 6.5 eV both fell short. The DFT code gives the levels and the moments, and our own scripts find the band edges among them."}, "notes": ["The DFT code calculated the crystal as relaxed in r²SCAN, with no atom moved, in PBE0, which has 25% exact exchange at every range, with the rest of exchange and correlation from PBE."], "values": {"band_gap_by_PBE0_in_eV": 3.04}, "structure": {"origin_choice": 2, "cell": {"a": 8.355, "c": 5.779}, "sites": [["Cu", "8c", 0, 0, 0], ["N", "8d", 0, 0, 0.5], ["N", "16h", 0, 0.0562, 0.6864]], "relaxed_in": "r²SCAN", "starting_structure": "a measured one from the Crystallography Open Database"}, "notes_on_the_results": {"notes": ["Band gap (PBE0): 3.04 eV, direct, at Γ. r²SCAN's own gap is 1.38 eV, and direct."]}, "run_times": {"this_calculation": ["PBE0 single point with band energies (16 atoms, 5×5×5 k-mesh, bands at 3 k-points): 91 s on 16 vCPUs (AMD EPYC)."]}}